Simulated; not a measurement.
{"formula": "ZrNbCu2Sn4", "space_group": "P4mm", "property": "Mössbauer parameters", "of": {"nucleus": "119Sn"}, "method": {"name": "r²SCAN", "program": "dft", "known_error": "In our tests its isomer shifts missed 27 measured ones by 0.12 mm/s on average, and its splittings were typically a quarter off, and too large for tin(II)."}, "notes": ["The parameters are for atoms at rest. Velocities are for the γ ray of 23.87 keV. The splitting has the sign of eQVzz, for the excited level's tabulated quadrupole moment Q of −132 mb (Stone, IAEA, INDC(NDS)-0833, 2021). A site's number counts its element's sites in the structure's order.", "The isomer shift is against CaSnO₃ or SnO₂, from the density at the nucleus by a straight line that is fitted to the measured shifts of 27 sites. How well it ranks similar crystals hasn't been tested.", "Spin–orbit coupling is left out, which can move the gradients at and beside Sn. In our tests it moved some heavy elements' by next to nothing, and Bi's in Bi₂Se₃ by over half.", "The remaining notes are on the crystal's structure and ground state.", "r²SCAN puts grey tin, the reference for Sn, about 0.1 eV per atom too far below white tin, the metal (against the real difference in Mehl et al., arXiv:2010.07168). So a metal's formation energy can be about 0.1 eV too high for each Sn atom, as our fit to measured intermetallics also finds, with a wide scatter. That changes its energy above the hull only where elemental Sn is a competing phase."], "structure": {"cell": {"a": 4.088, "c": 9.271}, "sites": [["Zr", "1a", 0, 0, 0], ["Nb", "1b", 0.5, 0.5, 0.4866], ["Cu", "2c", 0.5, 0, 0.7404], ["Sn", "1a", 0, 0, 0.5664], ["Sn", "1b", 0.5, 0.5, 0.9156], ["Sn", "2c", 0.5, 0, 0.2501]], "relaxed_in": "r²SCAN", "starting_structure": "a calculated one from the Open Quantum Materials Database"}, "values": {"sites": {"Sn1": {"isomer_shift_mm_per_s": 1.67, "quadrupole_splitting_mm_per_s": -0.85, "Vzz_1e21_V_per_m2": 10.2, "asymmetry": 0, "Vzz_axis": "along c"}, "Sn2": {"isomer_shift_mm_per_s": 1.78, "quadrupole_splitting_mm_per_s": -1.36, "Vzz_1e21_V_per_m2": 16.4, "asymmetry": 0, "Vzz_axis": "along c"}, "Sn3": {"isomer_shift_mm_per_s": 1.84, "quadrupole_splitting_mm_per_s": 1.14, "Vzz_1e21_V_per_m2": -13.7, "asymmetry": 0.05, "Vzz_axis": "along c"}}, "mean_isomer_shift_mm_per_s": 1.78}, "ground_state": {"method": "r²SCAN", "program": "dft", "energy_above_hull_meV_per_atom": 46, "magnetic_order": "none"}, "notes_on_the_results": {"notes": ["By Löwdin's projections, Sn1's valence shell holds 1.38 s and 3.06 p electrons, of which the p orbital along the axis of Vzz holds 0.97 electrons, and the two across it 1.05 each on average; Sn2's valence shell holds 1.42 s and 3.17 p electrons, of which the p orbital along the axis of Vzz holds 0.96 electrons, and the two across it 1.11 each on average; Sn3's valence shell holds 1.31 s and 2.71 p electrons, of which the p orbital along the axis of Vzz holds 1.05 electrons, and the two across it 0.83 each on average. These counts move charge from anions to cations, so they compare only between sites with like neighbours, and to about 0.03 electron. In our tests such counts followed large changes of a gradient, but not always those of about 10%. In a few test crystals an s electron was worth about +3.6 mm/s of shift, and a p electron −0.4."]}, "run_times": {"this_property": ["r²SCAN single point with electric field gradients (8 atoms, 2,400 k-points): 32 s on 16 vCPUs (AMD EPYC).", "r²SCAN single point with electric field gradients (8 atoms, 1,210 k-points): 45 s on 4 vCPUs (AMD EPYC).", "r²SCAN single point (8 atoms, 576 k-points): 33 s on 4 vCPUs (AMD EPYC).", "Together these used 14 vCPU-minutes."]}}